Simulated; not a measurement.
{"formula": "MoPt", "space_group": "Pmma", "property": "relaxed structure and ground state", "method": {"name": "revPBE", "program": "dft", "in_general": "The crystal is relaxed with density functional theory in a plane-wave PAW code, using revPBE, a GGA functional, with spin. DFT starts from a learned potential's guess (PET-MAD or PET-OMat) where that lies near the starting structure, and from the starting structure too where the guess goes far. A few collinear magnetic orders are tried wherever a moment survives, and the relaxation keeps the starting symmetry unless such an order lowers it. All this is at 0 K, for perfectly ordered crystals, without zero-point energy, spin–orbit coupling, a Hubbard U or long-range dispersion forces."}, "values": {"volume_Å3_per_atom": 15.53, "density_g_per_cm3": 15.56, "formation_energy_eV_per_atom": -0.322, "band_gap_eV": 0.0, "magnetic_order": "none"}, "structure": {"cell": {"a": 4.515, "b": 2.759, "c": 4.987}, "sites": [["Mo", "2e", 0.25, 0, 0.163], ["Pt", "2f", 0.25, 0.5, 0.6646]], "relaxed_in": "revPBE", "starting_structure": "a calculated one from the Materials Project", "before_relaxation": {"space_group": "Pmma", "cell": {"a": 4.477, "b": 2.734, "c": 4.958}, "sites": [["Mo", "2e", 0.25, 0, 0.1618], ["Pt", "2f", 0.25, 0.5, 0.6627]]}}, "notes_on_the_results": {"notes": ["Relaxed MoPt: space group Pmma, 4 atoms in the primitive cell, 15.53 Å³ per atom, 15.56 g/cm³", "Neighbours: Mo has 4 Mo (2 at 2.76 and 2 at 2.78 Å) and 8 Pt (4 at 2.78, 2 at 2.84 and 2 at 2.86 Å) [anticuboctahedron]. Pt has 4 Pt (2 at 2.76 and 2 at 2.79 Å) and 8 Mo (4 at 2.78, 2 at 2.84 and 2 at 2.86 Å) [anticuboctahedron].", "Formation energy: −0.322 eV per atom, from bcc Mo (space group Im-3m) and fcc Pt (space group Fm-3m).", "Magnetism: no moments. No lower state came from starting with parallel or opposed spins.", "Band gap (revPBE): none, so it is a metal. The density of states at the Fermi level, averaged over about 0.1 eV, is 0.85 per eV per atom."]}, "run_times": {"this_calculation": ["revPBE single point, 17 runs: from 3 s (4 atoms, 144 k-points, spin-polarised) to 7 s (8 atoms, 280 k-points, spin-polarised, light settings) on 4 vCPUs (AMD EPYC), summing to 95 s.", "revPBE relaxation (4 atoms, 600 k-points, 7 steps): 7 s on 4 vCPUs (AMD EPYC).", "revPBE relaxation (4 atoms, 3,366 k-points, 4 steps): 9 s on 16 vCPUs (AMD EPYC).", "revPBE single point with band energies (4 atoms, 672 k-points, bands at 545 k-points): 7 s on 4 vCPUs (AMD EPYC).", "Together these used 9.7 vCPU-minutes."]}}